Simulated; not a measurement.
{"formula": "PbMoP2O8", "space_group": "C2/c", "property": "a calculation that gave no result", "of": {"calculation": "magnetocrystalline anisotropy", "settings": {"functional": "r2SCAN", "self-consistent": false}}, "method": {"name": "magnetocrystalline anisotropy, for the crystal as relaxed in r²SCAN+U (U = 2.7 eV on Mo)", "program": "dft"}, "notes": ["The remaining notes are on the crystal's structure and ground state.", "The gap in r²SCAN+U may be too narrow, but a U on Mo or W can also open a gap in a crystal that is really a metal.", "r²SCAN+U can choose the wrong magnetic order, or give one to a crystal that really has none."], "structure": {"cell": {"a": 14.164, "b": 14.269, "c": 6.597, "beta": 102.2}, "sites": [["Pb", "8f", 0.1258, 0.1155, 0.4587], ["Mo", "8f", 0.1332, 0.3582, 0.814], ["P", "8f", 0.1126, 0.4039, 0.3034], ["P", "8f", 0.1269, 0.1345, 0.963], ["O", "4e", 0, 0.4252, 0.25], ["O", "4e", 0, 0.6299, 0.25], ["O", "8f", 0.0447, 0.1342, 0.0824], ["O", "8f", 0.1194, 0.215, 0.8036], ["O", "8f", 0.1276, 0.0444, 0.8372], ["O", "8f", 0.1365, 0.3446, 0.4992], ["O", "8f", 0.1382, 0.3489, 0.1267], ["O", "8f", 0.1596, 0.4992, 0.3327], ["O", "8f", 0.22, 0.1488, 0.1321]], "relaxed_in": "r²SCAN+U (U = 2.7 eV on Mo)", "starting_structure": "a measured one from the Crystallography Open Database"}, "ground_state": {"method": "r²SCAN+U", "program": "dft", "energy_above_hull_meV_per_atom": 0, "magnetic_order": "antiferromagnetic"}, "notes_on_the_results": {"notes": ["The anisotropy is not settled, since second variation couldn't be solved, and self-consistent runs alone aren't made for an order of so low a symmetry. The finest k-mesh has 8 points, with a smearing of 0.05 eV."]}, "run_times": {"this_calculation": ["r²SCAN single point with force-theorem magnetic anisotropy, stopped by an error (96 atoms, 8 k-points, spin-polarised): 7.7 min on 16 vCPUs (AMD EPYC).", "r²SCAN single point (96 atoms, 8 k-points, spin-polarised): 1.7 min on 16 vCPUs (AMD EPYC).", "pymatgen, Ewald sums of magnetic dipoles: 1 s on 4 vCPUs (AMD EPYC).", "Together these used 2.5 vCPU-hours."]}}